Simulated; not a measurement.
{"formula": "MnAl", "space_group": "P4/mmm", "property": "dilute substitutional solute", "of": {"solute": "Ru"}, "method": {"name": "r²SCAN supercell, relaxed in a fixed cell and corrected for its strain", "program": "dft", "known_error": "In pure non-magnetic metals, plain r²SCAN missed 22 measured heats of solution by 0.13 eV on average and up to 0.5, 32 changes of volume by 0.6 Å³ and up to 3.8, with transition metals' the worst, and 18 bindings with a vacancy by 0.07 eV and up to 0.2, and all three heats at saturation were 0.3 to 0.7 eV too high; no compound was checked; no magnet was checked in this functional."}, "notes": ["Those differ slightly, which adds to the error of any difference between the runs, and can by itself fail a check.", "One atom of Ru took the place of one of Mn or Al in an antiferromagnetic supercell of 64 atoms that repeats every 10.6 Å, and the atoms were relaxed in the fixed cell. Each of two unlike sites was calculated.", "No site between the atoms was calculated. Each relaxation kept its starting symmetry, so a lower form with less would have been missed. Zero-point motion and the entropy of vibrations are left out.", "The remaining notes are on the crystal's structure and ground state.", "r²SCAN can give a metal moments that are too large, or that the real one lacks, and can choose the wrong order.", "r²SCAN's large moments on Mn made several metals' volumes over 5% too large in our tests."], "values": {"replaces": "Mn", "heat_of_solution_from_its_element_eV": -1.08, "chemical_potential_of_the_replaced_atom_for_that_heat_from_its_element_eV": -0.49, "heat_of_solution_at_saturation_eV": 0.47, "change_of_volume_Å3_per_solute_atom": -0.4, "solute_moment_μB": 0.5}, "structure": {"cell": {"a": 2.786, "c": 3.578}, "sites": [["Mn", "1a", 0, 0, 0], ["Al", "1d", 0.5, 0.5, 0.5]], "relaxed_in": "r²SCAN", "starting_structure": "a calculated one from the Materials Project"}, "ground_state": {"method": "r²SCAN", "program": "dft", "energy_above_hull_meV_per_atom": 0, "magnetic_order": "antiferromagnetic"}, "notes_on_the_results": {"notes": ["Its heat of solution on Mn is −1.08 eV, counted from hcp Ru (space group P6_3/mmc), so dissolving it gives off heat. That is for the growth of the host that favours the solute most, with a chemical potential, counted from the element at 0 K, of −0.49 eV for Mn, in equilibrium with solid Mn₃Al₅ from Alexandria. It would be 0.10 eV on Al, in the growth that favours each. So those differences aren't site preferences. In a growth in which the host is poorest in Mn, the Ru prefers the site of Mn to that of Al by 1.62 eV. In a growth in which the host is poorest in Al, the Ru prefers the site of Mn to that of Al by 0.74 eV. At saturation the heat on Mn is 0.47 eV, with chemical potentials, counted from the elements at 0 K, of −1.10 eV for Ru and −0.05 eV for Mn, in equilibrium with solid Mn₃Al from our own calculations and solid RuAl₂ from the Materials Project. That heat depends on how stable solid Mn₃Al really is, for which only a predicted structure was used. The higher that is, the less dissolves.", "Relaxing moves the nearest atoms: 8 Al by 0.01 Å inwards on average; 4 Mn by 0.03 Å outwards on average. By the cell's stress and the host's bulk modulus, each atom of Ru would shrink the crystal by 0.4 Å³, or 3% of a mean atom's volume. The Ru has a moment of 0.52 μB. A real solute's may fluctuate or be screened, which this calculation can't show, and its size and heat depend on it. The cell has a net moment of 1.80 μB, against the solute's."]}, "run_times": {"this_property": ["Choice of a supercell: 2 s on 16 vCPUs (Intel Xeon).", "r²SCAN single point, 3 runs (4 atoms, 3,072 k-points, spin-polarised): 11 to 13 s each on 4 vCPUs, summing to 36 s.", "r²SCAN single point, 5 runs (64 atoms, spin-polarised): from 27 s (16 k-points) to 3.0 min (192 k-points) on 16 vCPUs (AMD EPYC), summing to 7.0 min.", "r²SCAN relaxation in a fixed cell, 4 runs (64 atoms, 16 k-points, spin-polarised): from 34 s (3 steps) to 51 s (4 steps) on 16 vCPUs (AMD EPYC), summing to 2.6 min.", "r²SCAN single point (64 atoms, 16 k-points, spin-polarised): 95 s on 16 vCPUs (AMD EPYC).", "Together these used 3.0 vCPU-hours.", "Its runs, timed or not, include those on the perfect crystal, but not any shared ones behind its elements' energies and its competing phases."]}}